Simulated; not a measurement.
{"formula": "BaIr2GaB", "space_group": "I4mm", "property": "Bader charges", "method": {"name": "r²SCAN, with Bader's analysis of the density", "program": "our DFT code", "known_error": "In our tests on over 100 crystals, our DFT code's and VASP's mean charges of an element differed by 0.01 e in the median, and by about 0.3 e at most, in perchlorates, where our DFT code's match a calculation with all the electrons."}, "notes": ["A Bader charge is not an oxidation state: in a salt it's usually smaller, and in an alloy it also counts how the atoms share the space.", "Our own script averages the atoms' charges, and gives any maximum of the density on a bond between two like atoms of a non-metal or metalloid to those atoms.", "Electrons between the atoms, as in an electride, count as an atom's unless the density has a maximum there.", "The values leave out spin–orbit coupling."], "structure": {"cell": {"a": 4.082, "c": 11.988}, "sites": [["Ba", "2a", 0, 0, 0], ["Ir", "4b", 0, 0.5, 0.2221], ["Ga", "2a", 0, 0, 0.3389], ["B", "2a", 0, 0, 0.6812]], "relaxed_in": "r²SCAN", "starting_structure": "a calculated one from the Open Quantum Materials Database"}, "values": {"mean_charges_e": {"Ba": 1.3, "Ir": -0.71, "Ga": 0.11, "B": 0.01}, "mean_basin_volumes_Å3": {"Ba": 26.6, "Ir": 21.5, "Ga": 20.1, "B": 10.2}}, "ground_state": {"method": "r²SCAN", "program": "our DFT code", "energy_above_hull_meV_per_atom": 28, "magnetic_order": "none"}, "run_times": {"this_property": ["Our DFT code, r²SCAN single point with Bader charges (5 atoms, 864 k-points): 26 s on 4 vCPUs (AMD EPYC)."]}}